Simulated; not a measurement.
{"formula": "ScAsO3", "space_group": "C2/c", "property": "refractive index and optical absorption", "method": {"name": "r²SCAN by independent particles, moved to HSE06's gap, without excitons, local fields, phonons or spin–orbit coupling", "program": "dft", "known_error": "In our tests on 54 crystals with direct gaps over 1.2 eV, it missed the refractive index measured below the gap by 3% on average, while Abbe numbers were about a quarter too high, and absorption near the edge was often only half the measured."}, "notes": ["Local fields, which are strong in a molecule or a molecular ion, would lower the index most along its bonds, and can halve the birefringence.", "Coordinates of k are in the reciprocal axes of the conventional cell.", "The remaining notes are on the crystal's structure and ground state.", "The gap in r²SCAN is typically 20 to 30% too narrow, by our tests."], "caution": "The crystal's structure or ground state is in some doubt; see the notes after the results.", "values": {"refractive_index_at_long_wavelengths": 1.98, "electronic_permittivity": 3.93, "refractive_index_at_589_nm": 2.03, "refractive_index_at_589_nm_by_polarisation": {"along b": 1.98, "at 53° from a": 2.01, "at 36° from c": 2.09}, "birefringence_at_long_wavelengths": 0.111, "birefringence_at_589_nm": 0.118, "abbe_number": 31, "onset_of_direct_absorption_at_1_per_μm_eV": 5.08, "onset_above_band_gap_eV": 0.04, "onset_of_direct_absorption_at_10_per_μm_eV": 5.26, "direct_absorption_at_589_nm_per_μm": 0, "efficiency_of_an_ideal_solar_cell_0.5_μm_thick_by_direct_absorption_percent": 0.0}, "structure": {"cell": {"a": 9.754, "b": 5.909, "c": 9.91, "beta": 106.75}, "sites": [["Sc", "4c", 0.25, 0.25, 0], ["Sc", "4e", 0, 0.2393, 0.25], ["As", "8f", 0.1546, 0.3842, 0.656], ["O", "8f", 0.089, 0.334, 0.0922], ["O", "8f", 0.1563, 0.4682, 0.8297], ["O", "8f", 0.1682, 0.0322, 0.3554]], "relaxed_in": "r²SCAN", "starting_structure": "a guess, made by putting other elements into another crystal's structure, and relaxing or resizing it with learned potentials"}, "ground_state": {"method": "r²SCAN", "program": "dft", "energy_above_hull_meV_per_atom": 34, "magnetic_order": "none"}, "notes_on_the_results": {"notes": ["Every transition is moved up by 0.97 eV, which makes the least direct gap 5.05 eV, as in HSE06. That is also its band gap, to within 0.02 eV.", "The transition across r²SCAN's least direct gap, at the zone-boundary point k = (1, 0, 0), is forbidden or nearly so: its Kane energy 2|p|²/m is under 0.01 eV. The first transition at that point whose mean Kane energy is 1 eV or more lies 1.14 eV higher.", "Some polarisation reaches 1 per μm at 5.07 eV, and at 5.23 eV all of them do, a spread of 0.16 eV. The first polarisation lies along b and the last nearly perpendicular to the ab plane, 90° apart.", "Up to 12 eV, the mean ε₂, smoothed by 0.1 eV, has peaks of 5.4 at 8.7 eV and 5.5 at 10.1 eV.", "The onsets share the error of HSE06's gap. In our tests on crystals other than halides to which it gave 4 to 6 eV, HSE06 missed 14 measured band gaps by 0.4 eV on average, nearly always too narrow, and 28 edges of absorption by as much, either way.", "The remaining notes are on the crystal's structure and ground state.", "Another structure of this formula, one from Alexandria in space group R3m, lies 5 meV per atom below the crystal."]}, "run_times": {"this_property": ["HSE06 single point with band energies (20 atoms, 24 k-points, bands at 4 k-points): 27 s on 16 vCPUs (Intel Xeon).", "r²SCAN single point with independent-particle optics (20 atoms, 64 k-points, 168 bands, k·p interpolation between the k-points): 90 s on 4 vCPUs (AMD EPYC).", "r²SCAN single point with independent-particle optics (20 atoms, 64 k-points, 1 k-point for the optics, 55 empty bands): 30 s on 4 vCPUs (AMD EPYC).", "Together these used 15 vCPU-minutes."]}}